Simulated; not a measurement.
{"formula": "Mg2NiGa3", "space_group": "Cmcm", "property": "relaxed structure and formation energy", "method": {"name": "r²SCAN", "program": "dft", "known_error": "On alloys and other crystals with few anions or none in our tests, it missed measured formation enthalpies by 0.05 eV per atom and volumes by 1.5% on average. Its competing phases and elements may have used any of our builds. Put on one zero, their energies agreed within 0.13 meV per atom in nine of ten, but about one magnetic run in fifty ended in another state."}, "notes": ["A learned potential took the relaxation's first steps, and DFT finished it. No distortion of lower symmetry was looked for, except any that an order of spins or orbitals brings, so the crystal may be unstable against one.", "The hull is built from a list of measured and predicted phases of these elements, in the same method. Most of those were relaxed by a learned potential and then loosely by DFT, which in a few left the potential's cell as it was.", "In our tests the cohesive energies of 22 transition metals missed by 0.4 eV per atom on average, and a compound carries its elements' errors in proportion.", "The states at the Fermi level are averaged over about 0.1 eV.", "A label such as Ga1 counts that element's sites, in the structure's order.", "The formation energy is relative to hcp Mg, ferromagnetic fcc Ni and α-Ga.", "Our list of phases has no other structure of this formula, so none was compared."], "values": {"formation_energy_eV_per_atom": -0.249, "energy_above_hull_meV_per_atom": 32, "cohesive_energy_eV_per_atom": 3.01, "band_gap_eV": 0.0, "states_at_fermi_level_per_eV_per_atom": 0.31, "unenhanced_sommerfeld_coefficient_mJ_per_K2_per_mol_of_atoms": 0.74, "density_g_per_cm3": 5.53, "volume_Å3_per_atom": 15.83, "magnetic_order": "none", "dimensions_of_bonding": 3, "is_polar": false, "nearest_neighbours_Å": {"Ni–Ga": 2.47, "Mg–Ga": 2.85}, "neighbours": {"Mg": "9 Ga at 2.85 to 3.10 Å, 3 Ni (1 at 2.96 and 2 at 3.09 Å) and 4 Mg (1 at 3.09, 1 at 3.14 and 2 at 3.17 Å)", "Ni": "6 Ga (2 at 2.47, 2 at 2.51 and 2 at 2.57 Å) and 6 Mg (2 at 2.96 and 4 at 3.09 Å) [icosahedron]", "Ga1": "2 Ni at 2.51 Å, 4 Ga at 2.62 Å and 6 Mg (2 at 2.85 and 4 at 3.10 Å) [icosahedron]", "Ga2": "2 Ni at 2.47 and 2.57 Å, 4 Ga (1 at 2.53, 2 at 2.62 and 1 at 2.82 Å) and 6 Mg (2 at 2.93 and 4 at 2.99 Å) [icosahedron]"}, "lowest_mixture_of_other_formulas": [{"formula": "MgNiGa2", "space_group": "Cmcm", "share_of_atoms": 0.667, "formation_energy_eV_per_atom": -0.334, "structure_is_by_analogy": true}, {"formula": "MgGa", "space_group": "Cmcm", "share_of_atoms": 0.333, "formation_energy_eV_per_atom": -0.173, "structure_is_by_analogy": true}], "energy_above_that_mixture_meV_per_atom": 32}, "structure": {"cell": {"a": 5.346, "b": 8.558, "c": 8.305}, "sites": [["Mg", "8f", 0, 0.3275, 0.0642], ["Ni", "4c", 0, 0.8357, 0.25], ["Ga", "4a", 0, 0, 0], ["Ga", "8g", 0.2365, 0.5873, 0.25]], "relaxed_in": "r²SCAN", "before_relaxation": {"source": "a guess, made by putting other elements into another crystal's structure, and relaxing or resizing it with learned potentials", "space_group": "Cmcm", "cell": {"a": 5.373, "b": 8.497, "c": 8.299}, "sites": [["Mg", "8f", 0, 0.3265, 0.0645], ["Ni", "4c", 0, 0.8352, 0.25], ["Ga", "4a", 0, 0, 0], ["Ga", "8g", 0.2355, 0.5864, 0.25]]}}, "notes_on_the_results": {"notes": ["The relaxed crystal is itself among the listed phases, one built by analogy with a form of Mg₂MnGa₃.", "No lower state came from starting with parallel or opposed spins."]}, "run_times": {"relaxation_and_ground_state": ["The learned potential PET-OMat, first guess at the structure, which DFT may not use (12 atoms): 6 s on 4 vCPUs (AMD EPYC).", "r²SCAN single point, 7 runs (12 atoms): from 11 s (180 k-points, light settings) to 29 s (180 k-points, spin-polarised, light settings) on 4 vCPUs (Intel Xeon), summing to 2.0 min.", "r²SCAN single point, 5 runs: from 12 s (12 atoms, 500 k-points) to 23 s (24 atoms, 96 k-points, spin-polarised, light settings) on 16 vCPUs (Intel Xeon), summing to 78 s.", "r²SCAN relaxation, 2 runs (12 atoms): 12 s (240 k-points, 5 steps) and 15 s (500 k-points, 4 steps) on 16 vCPUs (Intel Xeon).", "r²SCAN single point with band energies (12 atoms, 256 k-points, bands at 193 k-points): 14 s on 16 vCPUs (Intel Xeon).", "Together these used 40 vCPU-minutes."]}}